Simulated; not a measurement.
{"property": "hyperfine couplings of a paramagnetic defect, as ESR and ENDOR would see them", "host": "monoclinic ZrO₂", "formula": "ZrO2", "defect": "Mn on a site of Zr", "symbol": "Mn_Zr", "charge": -2, "spin_S": "5/2", "method": "Every coupling is calculated by DFT, and not measured, in the plane-wave PAW program VASP 6.6.1 (a patched build), with the tensors as in Szász, Hornos, Marsman and Gali (Phys. Rev. B 88, 075202). Each is under its method's name: the screened hybrid HSE06; DD-PBE0, an unscreened hybrid with a share of 1/ε∞ = 0.206 of exact exchange (with ε∞ from r²SCAN in our DFT code); the meta-GGA r²SCAN; or the GGA PBEsol. With less exact exchange a trapped carrier tends to spread further. The cell has 144 sites, on r²SCAN's lattice from our DFT code, with the Γ point alone, a cutoff of 400 eV and the PAW files Mn_pv, O and Zr_sv_GW. The starting structure and the spin came from an earlier search over sites, shapes and spins, in r²SCAN and HSE06 in our DFT code. HSE06 relaxed it at that spin, aiming at forces under 0.05 eV/Å. Each method was then made self-consistent at that one structure and spin, from HSE06's orbitals. The contact term includes VASP's perturbative term for the core's polarisation at Mn and O, which VASP finds with a GGA's potential in every method. It leaves out the frozen core's polarisation at Zr. No zero-field splitting is given, since this method can't give one for spins on heavier atoms or on separate anions. The calculation is scalar-relativistic, with no spin–orbit coupling, and so has no g shift and no orbital term. It has no vibrations either. Nuclear spins, moments and abundances are from EasySpin's table, after Stone (IAEA INDC(NDS)-0658 and 0650).", "lab_check": "For transition-metal guests' own nuclei, the method missed its check against 28 measured couplings: HSE06's median error in a coupling's size was 39%, with 8 within 30%. DD-PBE0's was 39%, r²SCAN's 51% and PBEsol's 48%. Even the 16 d³ and d⁵ ions of V to Fe, which have little orbital moment, were all too small in size in HSE06, by 30 to 57%. The 5 d⁷ and d⁸ ions of Co, Ni and Cu, whose orbital term is left out, were all too large, by 15 to 216%. For nuclei other than transition-metal guests' own, the method passed its check against 73 measured couplings of 45 centres: HSE06's median error in a coupling's size was 7%, with 65 within 30%. DD-PBE0's was 7%, r²SCAN's 10% and PBEsol's 19%. HSE06's median error in 16 measured quadrupole couplings' sizes was 8%, and 58 of 71 centres had the point group of their source's model. Signs weren't checked, and many of the measured values were read from abstracts or from others' tables. Another 8 measured centres have no finished calculation.", "known_error": "In tests in HSE06 on a few centres, the largest coupling of the atom with the most spin changed by up to 7% in a cell twice as large (5 centres, in SiC, AlN, Si₃N₄ and HfO₂), by up to 3% with a higher cutoff and finer grids (9 centres), and by under 1% when relaxed further (10). In the first two of those tests, weaker couplings changed by up to 11% and 6%. All of those were at the Γ point. For five more centres in smaller cells of InGaZnO₄, In₂O₃ and ZnO, three of them at a mean-value point, the higher cutoff and finer grids changed none by over 4%. In narrower gaps the spin reaches further, and the errors are larger: for Se⁺ in Si, in PBEsol, 512 sites on a mesh changed the nearest Si's coupling by about 20%, and a weaker one by over a factor of two. Each PAW file was tested on a few small radicals or free ions, against all-electron X2C in PySCF in the same functional, with the coupling's operator by our own code. Each isotope below has VASP's error in a for the worst test with s-like spin, and for the worst with pure p or d spin, whose a comes from polarisation alone, where there was such a test. Those errors are percentages of the all-electron HSE06 value, and a positive one lies on the side away from zero. With p or d spin, much of r²SCAN's and PBEsol's difference from HSE06 in a is this error in the core's treatment, so b and the atoms' spins compare the functionals more fairly. The field gradients weren't tested in that way. Quadrupole couplings of B, Zn, Ga, Ge and In may be somewhat off. Searching 47 defects again, with three times the random moves, found a state that was over 0.1 eV lower at 5 of their 154 stable charges (3%), all in oxides.", "definitions": "Couplings are for H = S·A·I, with the state's whole spin S, and include the sign of the isotope's magnetic moment. The isotropic part a is the contact term. The axial part b is half of the dipolar principal value of largest size, so an axial tensor has a + 2b along its axis and a − b across it. At g = 2, 28.0 MHz splits a line by 1 mT. Vzz is the electric field gradient's principal value of largest size, and η is |Vxx − Vyy|/|Vzz|. In the methods other than HSE06, b and Vzz are from the principal values whose axes lie nearest to HSE06's. An atom's spin is the net spin, in electrons, of all the space that is nearer to it than to any other atom, so a vacancy's is shared among its neighbours. The parts by angular momentum are those within its PAW sphere, which misses much of a diffuse orbital and can take in some of a neighbour's. Places are in Å from the defect's middle. They and the axes are in the Cartesian frame of the primitive cell below. A small v is a vacancy.", "notes": ["Spin lies in the d shell of Mn. Except in high-spin d⁵ and octahedral d³, the missing orbital term can change its couplings by up to a factor of three, or even their sign.", "A small a of Zr is rough, and wasn't used in finding the point group. The couplings were calculated with VASP's fine grid doubled. "], "structure_in_HSE06": {"in_words": "One Mn lies on a 7-fold site of Zr, with 7 O at 2.09 to 2.45 Å.", "atoms_as_element_x_y_z_spin": ["Mn 0.00 0.00 0.00 4.66", "O -1.75 1.11 -0.33 0.05", "O -1.15 -1.61 0.77 0.05", "O 0.77 1.49 1.47 0.04", "O -0.74 -0.74 -1.98 0.04", "O 1.70 -1.20 -1.04 0.04", "O 1.23 1.60 -1.25 0.03", "O 1.27 -1.17 1.74 0.03"]}, "spin_on_all_atoms_by_element": {"HSE06": {"Mn": 4.66, "O": 0.29, "Zr": 0.04}, "DD-PBE0": {"Mn": 4.65, "O": 0.3, "Zr": 0.05}, "r²SCAN": {"Mn": 4.61, "O": 0.32, "Zr": 0.07}, "PBEsol": {"Mn": 4.52, "O": 0.39, "Zr": 0.09}}, "isotopes": {"⁵⁵Mn": {"I": "5/2", "γ/2π_MHz/T": 10.529, "Q_barn": 0.33, "natural_abundance_percent": 100.0, "tests_on_radicals": {"with pure d spin": {"all_electron_a_in_HSE06_MHz": -291, "VASP's_error_percent": {"HSE06": -9, "r²SCAN": 13, "PBEsol": 0}}}}, "¹⁷O": {"I": "5/2", "γ/2π_MHz/T": -5.774, "Q_barn": -0.0256, "natural_abundance_percent": 0.038, "tests_on_radicals": {"with s-like spin": {"all_electron_a_in_HSE06_MHz": -275, "VASP's_error_percent": {"HSE06": 3, "r²SCAN": 15, "PBEsol": 6}}, "with pure p spin": {"all_electron_a_in_HSE06_MHz": -58.8, "VASP's_error_percent": {"HSE06": 5, "r²SCAN": 69, "PBEsol": 19}}, "VASP's_error_in_b_in_HSE06_percent": 2}}, "⁹¹Zr": {"I": "5/2", "γ/2π_MHz/T": -3.975, "Q_barn": -0.176, "natural_abundance_percent": 11.22, "tests_on_radicals": {"with pure d spin": {"all_electron_a_in_HSE06_MHz": 241, "VASP's_error_percent": {"HSE06": 16, "r²SCAN": 58}}, "with s-like spin": {"all_electron_a_in_HSE06_MHz": -255, "VASP's_error_percent": {"HSE06": -12, "r²SCAN": -9, "PBEsol": -10}}, "VASP's_error_in_b_in_HSE06_percent": 0}}}, "about_the_shells": "No symmetry was imposed on the runs. The approximate point group has those of the crystal's operations that keep the nearby atoms within 0.07 Å (0.2 Å in a flexible network, if its bonds match), and the main spins and their couplings within 15%, in HSE06 or on a mesh if one was run. Spins and tensors are averaged over it, since the supercell and its k-point often have less symmetry than the defect. Where they split like nuclei by more than that, the group found is too low. A shell is the nuclei of one element that lie about as far from the defect's middle and whose principal values match within about 5% of the largest, by symmetry or by chance. Its values are their mean, and its place, neighbours and axis are those of one of them. Only the defect's own atoms, those with the most spin and the most strongly coupled are given, and none that lies nearly as close to the defect's image in the next cell. The values are for one frozen structure, whose spin can be gathered on fewer atoms than ESR finds. A real centre that hops or tunnels between like distortions shows their average, and one on another of the host's sites may differ.", "approximate_point_group": "C1", "shells": [{"nucleus": "⁵⁵Mn", "count": 1, "role": "the defect's own and the one with the most spin in HSE06", "place_Å": "0.00 0.00 0.00", "neighbours": "7 O at 2.09 to 2.45 Å", "spin_on_each_atom": {"HSE06": 4.663, "DD-PBE0": 4.647, "r²SCAN": 4.612, "PBEsol": 4.518}, "spin_in_its_sphere_in_HSE06": {"s": 0.018, "p": 0.021, "d": 4.545}, "isotropic_a_MHz": {"HSE06": -168, "DD-PBE0": -164, "r²SCAN": -139, "PBEsol": -138}, "core's_part_of_a_in_HSE06_MHz": -240, "axial_b_MHz": {"HSE06": -0.77, "DD-PBE0": -0.75, "r²SCAN": -0.76, "PBEsol": -0.62}, "principal_values_in_HSE06_MHz": [-169, -167, -167], "axis_of_b_in_HSE06": "-0.44 0.04 0.90", "quadrupole_coupling_eQVzz/h_MHz": {"HSE06": 17.4, "DD-PBE0": 17.3, "r²SCAN": 17.7, "PBEsol": 16.3}, "η_in_HSE06": 0.09}, {"nucleus": "¹⁷O", "count": 1, "place_Å": "-1.75 1.11 -0.33", "from_the_nearest_atom_with_the_most_spin_Å": 2.09, "neighbours": "2 Zr at 1.97 to 2.08 Å and 1 Mn at 2.09 Å", "spin_on_each_atom": {"HSE06": 0.05, "DD-PBE0": 0.052, "r²SCAN": 0.055, "PBEsol": 0.064}, "spin_in_its_sphere_in_HSE06": {"s": 0.004, "p": 0.02}, "isotropic_a_MHz": {"HSE06": -7.78, "DD-PBE0": -7.88, "r²SCAN": -9.05, "PBEsol": -7.96}, "core's_part_of_a_in_HSE06_MHz": 0.65, "axial_b_MHz": {"HSE06": -1.18, "DD-PBE0": -1.2, "r²SCAN": -1.24, "PBEsol": -1.25}, "principal_values_in_HSE06_MHz": [-10.2, -6.65, -6.54], "axis_of_b_in_HSE06": "0.83 -0.54 0.11", "quadrupole_coupling_eQVzz/h_MHz": {"HSE06": 0.35, "DD-PBE0": 0.32, "r²SCAN": 0.31, "PBEsol": 0.07}, "η_in_HSE06": 0.51}, {"nucleus": "¹⁷O", "count": 1, "place_Å": "-1.15 -1.61 0.76", "from_the_nearest_atom_with_the_most_spin_Å": 2.12, "neighbours": "2 Zr at 1.98 to 2.07 Å and 1 Mn at 2.12 Å", "spin_on_each_atom": {"HSE06": 0.046, "DD-PBE0": 0.048, "r²SCAN": 0.05, "PBEsol": 0.059}, "spin_in_its_sphere_in_HSE06": {"s": 0.004, "p": 0.017}, "isotropic_a_MHz": {"HSE06": -7.39, "DD-PBE0": -7.5, "r²SCAN": -8.7, "PBEsol": -7.75}, "core's_part_of_a_in_HSE06_MHz": 0.53, "axial_b_MHz": {"HSE06": -0.97, "DD-PBE0": -0.97, "r²SCAN": -0.99, "PBEsol": -0.97}, "principal_values_in_HSE06_MHz": [-9.32, -6.65, -6.19], "axis_of_b_in_HSE06": "0.57 0.74 -0.37", "quadrupole_coupling_eQVzz/h_MHz": {"HSE06": -0.73, "DD-PBE0": -0.75, "r²SCAN": -0.76, "PBEsol": -0.96}, "η_in_HSE06": 0.51}, {"nucleus": "¹⁷O", "count": 1, "place_Å": "-0.74 -0.74 -1.98", "from_the_nearest_atom_with_the_most_spin_Å": 2.24, "neighbours": "2 Zr at 1.98 to 2.01 Å and 1 Mn at 2.24 Å", "spin_on_each_atom": {"HSE06": 0.042, "DD-PBE0": 0.043, "r²SCAN": 0.045, "PBEsol": 0.053}, "spin_in_its_sphere_in_HSE06": {"s": 0.004, "p": 0.022}, "isotropic_a_MHz": {"HSE06": -6.65, "DD-PBE0": -6.74, "r²SCAN": -7.74, "PBEsol": -7.05}, "core's_part_of_a_in_HSE06_MHz": 0.71, "axial_b_MHz": {"HSE06": -1.3, "DD-PBE0": -1.32, "r²SCAN": -1.37, "PBEsol": -1.4}, "principal_values_in_HSE06_MHz": [-9.25, -5.48, -5.23], "axis_of_b_in_HSE06": "0.33 0.35 0.88", "quadrupole_coupling_eQVzz/h_MHz": {"HSE06": 0.61, "DD-PBE0": 0.58, "r²SCAN": 0.58, "PBEsol": 0.47}, "η_in_HSE06": 0.71}, {"nucleus": "¹⁷O", "count": 2, "place_Å": "0.77 1.49 1.47", "from_the_nearest_atom_with_the_most_spin_Å": 2.23, "neighbours": "3 Zr at 2.11 to 2.20 Å and 1 Mn at 2.23 Å", "spin_on_each_atom": {"HSE06": 0.035, "DD-PBE0": 0.036, "r²SCAN": 0.037, "PBEsol": 0.043}, "spin_in_its_sphere_in_HSE06": {"s": 0.003, "p": 0.013}, "isotropic_a_MHz": {"HSE06": -5.93, "DD-PBE0": -6.04, "r²SCAN": -6.99, "PBEsol": -6.43}, "core's_part_of_a_in_HSE06_MHz": 0.39, "axial_b_MHz": {"HSE06": -0.92, "DD-PBE0": -0.92, "r²SCAN": -0.93, "PBEsol": -0.89}, "principal_values_in_HSE06_MHz": [-7.77, -5.08, -4.94], "axis_of_b_in_HSE06": "0.35 0.67 0.66", "quadrupole_coupling_eQVzz/h_MHz": {"HSE06": -0.66, "DD-PBE0": -0.67, "r²SCAN": -0.71, "PBEsol": -0.74}, "η_in_HSE06": 0.48}, {"nucleus": "¹⁷O", "count": 1, "place_Å": "1.70 -1.20 -1.04", "from_the_nearest_atom_with_the_most_spin_Å": 2.33, "neighbours": "3 Zr at 2.10 to 2.21 Å and 1 Mn at 2.33 Å", "spin_on_each_atom": {"HSE06": 0.036, "DD-PBE0": 0.038, "r²SCAN": 0.04, "PBEsol": 0.047}, "spin_in_its_sphere_in_HSE06": {"s": 0.003, "p": 0.017}, "isotropic_a_MHz": {"HSE06": -5.55, "DD-PBE0": -5.66, "r²SCAN": -6.65, "PBEsol": -6.08}, "core's_part_of_a_in_HSE06_MHz": 0.56, "axial_b_MHz": {"HSE06": -1.11, "DD-PBE0": -1.12, "r²SCAN": -1.17, "PBEsol": -1.17}, "principal_values_in_HSE06_MHz": [-7.77, -4.6, -4.28], "axis_of_b_in_HSE06": "0.76 -0.48 -0.44", "quadrupole_coupling_eQVzz/h_MHz": {"HSE06": 0.53, "DD-PBE0": 0.5, "r²SCAN": 0.46, "PBEsol": 0.42}, "η_in_HSE06": 0.45}, {"nucleus": "¹⁷O", "count": 1, "place_Å": "1.27 -1.17 1.74", "from_the_nearest_atom_with_the_most_spin_Å": 2.45, "neighbours": "3 Zr at 2.10 to 2.19 Å and 1 Mn at 2.45 Å", "spin_on_each_atom": {"HSE06": 0.029, "DD-PBE0": 0.03, "r²SCAN": 0.031, "PBEsol": 0.037}, "spin_in_its_sphere_in_HSE06": {"s": 0.003, "p": 0.015}, "isotropic_a_MHz": {"HSE06": -4.7, "DD-PBE0": -4.81, "r²SCAN": -5.57, "PBEsol": -5.35}, "core's_part_of_a_in_HSE06_MHz": 0.47, "axial_b_MHz": {"HSE06": -1.05, "DD-PBE0": -1.06, "r²SCAN": -1.1, "PBEsol": -1.12}, "principal_values_in_HSE06_MHz": [-6.81, -3.73, -3.58], "axis_of_b_in_HSE06": "0.55 -0.48 0.68", "quadrupole_coupling_eQVzz/h_MHz": {"HSE06": 1.45, "DD-PBE0": 1.4, "r²SCAN": 1.3, "PBEsol": 1.12}, "η_in_HSE06": 0.49}, {"nucleus": "⁹¹Zr", "count": 1, "place_Å": "-2.85 2.55 0.42", "from_the_nearest_atom_with_the_most_spin_Å": 3.85, "neighbours": "7 O at 1.97 to 2.33 Å", "spin_on_each_atom": {"HSE06": 0.011, "DD-PBE0": 0.011, "r²SCAN": 0.014, "PBEsol": 0.018}, "spin_in_its_sphere_in_HSE06": {"s": 0.002, "d": 0.008}, "isotropic_a_MHz": {"HSE06": -1.13, "DD-PBE0": -1.22, "r²SCAN": -1.08, "PBEsol": -1.48}, "axial_b_MHz": {"HSE06": -0.18, "DD-PBE0": -0.19, "r²SCAN": -0.2, "PBEsol": -0.24}, "principal_values_in_HSE06_MHz": [-1.5, -0.97, -0.93], "axis_of_b_in_HSE06": "0.70 -0.67 -0.23", "quadrupole_coupling_eQVzz/h_MHz": {"HSE06": -21.8, "DD-PBE0": -21.7, "r²SCAN": -21.7, "PBEsol": -21.7}, "η_in_HSE06": 0.75}], "agreement_between_methods": {"about": "Each is against HSE06. The overlap is 1 − Σ|s − s′|/Σ(|s| + |s′|) over all atoms, and is 1 where their spins are the same. The counts and the mean are over the shells above that have a principal value of 5 MHz or more in HSE06, and the mean is of the changes' sizes, in the principal value whose axis lies nearest to that of HSE06's largest. DD-PBE0 has nearly HSE06's share of exact exchange in this host, so their agreement is little test.", "DD-PBE0": {"overlap_of_the_atoms'_spins": 1.0, "shells_with_the_same_sign_of_a": "7 of 7", "same_strongest_shell": true, "mean_change_in_the_largest_principal_value_percent": 2}, "r²SCAN": {"overlap_of_the_atoms'_spins": 0.99, "shells_with_the_same_sign_of_a": "7 of 7", "same_strongest_shell": true, "mean_change_in_the_largest_principal_value_percent": 15}, "PBEsol": {"overlap_of_the_atoms'_spins": 0.97, "shells_with_the_same_sign_of_a": "7 of 7", "same_strongest_shell": true, "mean_change_in_the_largest_principal_value_percent": 8}}, "host_crystal": {"space_group": "P2_1/c", "primitive_cell_Å": ["5.1534 0.0000 -0.0098", "0.0000 5.2249 0.0000", "-0.8617 0.0000 5.2606"], "supercell_matrix": [[-1, -2, -1], [1, -2, 1], [-2, 1, 1]], "nearest_image_Å": 12.5}, "run_times": ["a rough start in PBEsol or PBEsol+U, an HSE06 relaxation, and the couplings in HSE06 and then in the three other methods, in VASP (144 atoms): 11,384 s on 16 vCPUs (AMD EPYC)."]}